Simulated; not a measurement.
{"material": "amorphous Hf₇₆Al₁₄Si₅Zr₅ oxynitride with 33% N", "nominal_atomic_percent": {"Al": 5.27, "Hf": 28.61, "N": 20.58, "O": 41.78, "Si": 1.88, "Zr": 1.88}, "how_its_cells_were_made": "The learned potential PET-MAD-S 1.6 cooled 6 melts of about 100 atoms (starting temperature 4300 to 4500 K) at 95 to 290 K/ps, with its pressure corrected to DFT's, to 45% of their starting temperature, and then to 300 K in a few ps. VASP, in r²SCAN+rVV10 without spin, then relaxed each glass's atoms and volume at 0 K. Springs kept the hot anions from pairing. So fast a quench leaves more disorder than a real glass has, and the composition may really crystallise or unmix.", "cell": "Number 3 of 6. One cell's values scatter about the glass's.", "atoms_in_the_cell": {"Al": 6, "Hf": 28, "N": 20, "O": 41, "Si": 1, "Zr": 2}, "structure": {"method": "A learned potential's quench, last relaxed in r²SCAN+rVV10 by our DFT code.", "cubic_cell_side_angstrom": 10.741, "positions_angstrom": {"Al": [[6.08, 4.86, 8.98], [10.58, 10.51, 2.49], [10.15, 4.63, 6.69], [1.19, 5.36, 1.8], [4.52, 7.87, 10.28], [7.06, 8.19, 8.68]], "Hf": [[4.45, 8.13, 6.79], [6.83, 2.69, 5.97], [0.81, 2.32, 0.23], [7.07, 2.59, 0.64], [9.83, 1.3, 5.92], [7.22, 9.63, 6.14], [7.85, 0.26, 3.43], [4.12, 2.08, 10.15], [6.99, 5.96, 6.39], [7.04, 0.55, 8.73], [1.46, 1.94, 7.84], [4.95, 9.74, 4.05], [4.29, 1.05, 6.58], [7.24, 7.61, 3.54], [3.86, 4.54, 6.96], [10.26, 9.93, 8.57], [1.91, 9.32, 5.11], [7.98, 8.61, 0.74], [3.92, 6.35, 4.2], [8.78, 4.4, 3.88], [2.79, 5.0, 10.23], [2.56, 9.93, 9.63], [8.96, 5.27, 0.74], [8.96, 3.28, 8.9], [9.72, 8.12, 5.88], [1.69, 7.32, 7.88], [4.92, 2.47, 3.01], [1.09, 5.94, 4.86]], "N": [[5.07, 3.17, 0.95], [6.5, 0.43, 5.05], [7.6, 6.8, 1.63], [7.72, 4.11, 2.0], [3.77, 9.98, 5.83], [0.84, 8.57, 9.43], [10.5, 4.44, 4.93], [10.15, 3.79, 10.46], [4.9, 6.13, 6.09], [9.16, 10.25, 6.77], [6.12, 9.59, 7.85], [0.62, 0.69, 9.31], [5.99, 8.24, 5.17], [3.57, 9.11, 0.42], [7.39, 4.32, 10.09], [3.36, 8.62, 3.5], [1.46, 6.41, 0.28], [10.56, 3.0, 7.44], [3.51, 8.18, 8.65], [2.6, 7.45, 5.96]], "O": [[2.46, 5.44, 8.23], [2.11, 6.0, 3.13], [4.47, 4.07, 9.15], [5.77, 1.71, 7.67], [8.46, 2.47, 4.71], [0.35, 7.86, 4.48], [2.74, 4.86, 5.34], [7.02, 4.47, 4.94], [3.09, 2.64, 6.83], [9.68, 7.43, 0.27], [9.75, 0.47, 4.02], [6.29, 8.29, 10.34], [8.95, 10.0, 1.86], [0.07, 6.32, 6.84], [1.02, 0.73, 6.24], [8.45, 6.46, 4.79], [8.54, 4.8, 7.39], [4.97, 2.53, 5.11], [4.07, 0.64, 2.98], [5.46, 6.77, 2.99], [0.6, 8.92, 6.94], [6.61, 9.41, 2.63], [2.26, 3.01, 9.51], [6.06, 4.21, 7.27], [8.47, 9.02, 4.48], [6.28, 6.55, 8.41], [1.97, 3.9, 1.12], [8.32, 1.62, 9.98], [8.17, 1.86, 7.36], [6.73, 1.64, 2.47], [1.3, 10.36, 3.5], [4.62, 4.51, 3.16], [8.11, 7.72, 7.18], [0.78, 9.1, 1.33], [2.77, 0.96, 0.41], [3.43, 0.66, 8.48], [10.24, 5.22, 2.32], [4.51, 6.11, 0.1], [5.85, 1.03, 10.26], [8.4, 9.41, 9.48], [0.11, 1.25, 1.62]], "Si": [[0.57, 7.86, 0.23]], "Zr": [[5.84, 5.3, 1.63], [2.73, 9.98, 2.02]]}}, "density": {"method": "The volume that VASP's r²SCAN+rVV10 gave after the learned potential's quench.", "known_error": "It was 4% from the measured density (root mean square) in 45 oxide glasses and dense films.", "g_per_cm3": 8.45}, "thermal_conductivity": {"method": "Calculated by the harmonic theory of Allen and Feldman, in r²SCAN+rVV10 without spin, by our plane-wave PAW DFT code. That relaxed the cell's atoms again at its volume, to 0.003 eV/Å, and found its force constants by perturbation theory, at 500 eV and Γ. They were interpolated to 4×4×4 wavevectors, with the long-ranged forces of the Born charges. A mode's diffusivity sums its couplings to the others by the heat flux, and we gave that sum's delta function a Gaussian's standard deviation of 1.3 meV, which is four spacings of the lower half of the modes. The modes have Bose–Einstein statistics, and the structure is frozen at every temperature. Anharmonicity, the long free paths of sound waves, any electrons' heat and a film's interfaces are left out.", "known_error": "It usually reads low, and it failed its check on films. For about 55 bulk oxide glasses at room temperature, it gave a median 0.8 of the measured value, and 0.65 to 1.1 for eight in ten. About a quarter of those were measured as diffusivities, which we multiplied by our own heat capacities. For 19 oxide and nitride films the median was 0.8 too, but that range was 0.5 to 1.6, and it predicted the changes between one laboratory's films no better than assuming none. In–Zn and In–Ga–Zn oxides read 0.45 to 0.75, and no oxide of Hf or Zr could be checked. Other temperatures are nearly unchecked, and the cold values can be much lower still, as Si₃N₄'s was at 100 K.", "at_300_k_w_per_m_k": 0.759, "along_x_y_and_z_at_300_k_w_per_m_k": [0.83, 0.723, 0.722], "by_temperature_w_per_m_k": {"100 K": 0.355, "150 K": 0.495, "200 K": 0.608, "250 K": 0.695, "300 K": 0.759, "400 K": 0.84, "500 K": 0.887, "600 K": 0.915}}, "dielectric_response": {"method": "Perturbation theory in r²SCAN+rVV10 by our DFT code, on a shifted 2×2×2 mesh, with the ions' part from the harmonic modes at Γ. One soft mode can dominate that part in a cell.", "known_error": "These weren't themselves checked against measurements. In 356 oxide cells both constants were a median 2% above those of a method in VASP, whose static constant erred by about 25% against measured oxides. That one was 1.6 to 1.8 times too high for five of nine films with much La or Zr, and only 0.4 to 0.6 of the four highest measured constants, those of Nb₂O₅, SrTa₂O₆, LaLuO₃ and a bismuth borate.", "electronic_dielectric_constant": 5.02, "static_dielectric_constant": 20.6, "mean_born_charges_e": {"Al": 3.02, "Hf": 4.74, "N": -3.12, "O": -2.49, "Si": 3.79, "Zr": 4.95}}, "notes_on_the_results": {"remarks": ["1 of the 6 melts showed Bragg peaks at first, and ended amorphous only when cooled again, faster."]}, "run_times": ["r²SCAN+rVV10 relaxation, perturbation theory with a field and Allen–Feldman sums in our DFT code (98 atoms): 781 s on 16 vCPUs (AMD EPYC)."]}